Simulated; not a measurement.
{"formula": "Hf2Ni3Au", "space_group": "P4mm", "property": "optical response and colour of a metal", "method": {"name": "r²SCAN", "program": "dft", "known_error": "In our tests on 21 metals, its reflectance near 633 nm missed the measured one by 4 percentage points in the median, but by 19 to 28 in copper, TiN and AuAl₂, and in an earlier test by 38 in VN."}, "notes": ["The spectrum is that of independent particles, without local fields or spin–orbit coupling. The free electrons' damping isn't calculated, but taken as 0.1 eV. The transitions between bands are smeared by 0.1 eV, and their lifetimes, which would smooth peaks and dips, are left out.", "A reflectance is a flat surface's at normal incidence, and the colour is that of its mirror reflection in daylight. They and ε are means over polarisations. The film is free-standing and has that mean ε, and the sunlight is AM1.5G. The sphere is far smaller than the wavelength, and a value for a range is a mean over photon energy.", "The lowest plasmon is taken as the first energy at which ε₁ rises through zero with an ε₂ under 2, or under 5 if that zero is sharp. The strongest peak of energy loss can lie far higher. Over 8 eV ε₁ often grazes zero, so the plasmon can be many eV wide, and another zero could have counted. Its energy hasn't been tested against measurement."], "caution": "The crystal's structure or ground state is in some doubt; see the notes after the results.", "values": {"unscreened_plasma_energy_of_free_electrons_eV": 4.07, "least_unscreened_plasma_energy_over_polarisations_eV": 3.13, "polarisation_of_plasmon_and_onset": "across c", "lowest_plasmon_eV": 11.77, "interband_onset_eV": null, "reflectance_percent": {"450 nm": 46, "550 nm": 40, "633 nm": 40, "650 nm": 40}, "permittivity_at_633_nm": {"ε1": 10, "ε2": 12}, "interband_ε2": {"0.5 eV": 35, "0.75 eV": 25, "1 eV": 15, "1.25 eV": 12, "1.5 eV": 10, "2 eV": 12, "3 eV": 21, "5 eV": 10}, "colour_CIELAB": {"L*": 70, "a*": 1, "b*": -6, "C*": 6}, "sunlight_absorbed_by_an_opaque_piece_percent": 52, "daylight_through_a_10_nm_film_percent": 31, "width_of_hyperbolic_range_eV": 0.0, "absorption_of_a_small_sphere_in_water_um2_per_um3": {"400 to 700 nm": 8.4, "700 to 1350 nm": 7.6}, "mean_interband_ε2_from_800_to_2500_nm": 18}, "structure": {"cell": {"a": 3.292, "c": 8.32}, "sites": [["Hf", "1a", 0, 0, 0], ["Hf", "1b", 0.5, 0.5, 0.5331], ["Ni", "1a", 0, 0, 0.3732], ["Ni", "1a", 0, 0, 0.6896], ["Ni", "1b", 0.5, 0.5, 0.8518], ["Au", "1b", 0.5, 0.5, 0.1935]], "relaxed_in": "r²SCAN", "starting_structure": "a guess, made by putting other elements into a known structure and scaling its cell"}, "ground_state": {"method": "r²SCAN", "program": "dft", "energy_above_hull_meV_per_atom": 81, "magnetic_order": "none"}, "notes_on_the_results": {"notes": ["The free electrons' plasma energy is 4.07 eV (4.5 across c and 3.1 along c). The plasmon is given for light polarised across c, where the crystal conducts best. That polarisation's ε₁ first rises through zero at 1.37 eV, but with an ε₂ of 11 that is too damped to count as a plasmon. The lowest zero that is sharp, or has little loss, is the plasmon at 11.77 eV.", "Up to 8 eV, the mean ε₂ of the transitions between bands has a local peak of 24 at 3.5 eV. For light polarised across c, the ε₂ of the transitions between bands is already over 1 at 0.3 eV, the lowest energy that is looked at, so no onset is given. A clear window, in which it stays under 1 just above the plasmon, is looked for only where the plasmon lies under 5 eV.", "At 633 nm, depending on the polarisation, it reflects 39% across c and 43% along c, a contrast of 4 points.", "Between 0.5 and 5 eV, a small sphere of it in water absorbs with its most prominent peak at 1.36 eV, where its cross-section for each volume is 9.9 μm² per μm³ and ε is −0.23 + 11i for the polarisation that absorbs most. By 5 eV that cross-section has risen further, to 52. The sphere's plasmon needs ε₁ near −3.5 and a small ε₂.", "From 0.87 eV to 1.36 eV, ε₁ is negative for one polarisation and positive for another. But to count as hyperbolic it has to be larger in size than ε₂ in both, and no such range is 0.05 eV wide. Within that stretch it comes nearest at 1.12 eV, where ε is −7.4 + 15i across c and 6.9 + 14i along c.", "The remaining notes are on the crystal's structure and ground state.", "The crystal's relaxation moved far from the starting structure."]}, "run_times": {"this_property": ["r²SCAN single point with independent-particle optics (6 atoms, 726 k-points, 363-point k-mesh for the optics, 118 bands, k·p interpolation between the k-points): 53 s on 4 vCPUs (AMD EPYC)."]}}